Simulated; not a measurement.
{"formula": "KYCuSe3", "space_group": "P2_1/m", "property": "optical response and colour of a metal", "method": {"name": "r²SCAN+rVV10", "program": "dft", "known_error": "In our tests on 21 metals, its reflectance near 633 nm missed the measured one by 4 percentage points in the median, but by 19 to 28 in copper, TiN and AuAl₂, and in an earlier test by 38 in VN."}, "notes": ["The spectrum is that of independent particles, without local fields or spin–orbit coupling. The free electrons' damping isn't calculated, but taken as 0.1 eV. The transitions between bands are smeared by 0.1 eV, and their lifetimes, which would smooth peaks and dips, are left out.", "A reflectance is a flat surface's at normal incidence, and the colour is that of its mirror reflection in daylight. They and ε are means over polarisations. The film is free-standing and has that mean ε, and the sunlight is AM1.5G. The sphere is far smaller than the wavelength, and a value for a range is a mean over photon energy.", "The lowest plasmon is taken as the first energy at which ε₁ rises through zero with an ε₂ under 2, or under 5 if that zero is sharp. The strongest peak of energy loss can lie far higher."], "values": {"unscreened_plasma_energy_of_free_electrons_eV": 1.76, "least_unscreened_plasma_energy_over_polarisations_eV": 0.78, "polarisation_of_plasmon_and_onset": "in the direction in which the crystal conducts best", "lowest_plasmon_eV": 1.29, "interband_onset_eV": null, "width_of_clear_window_above_plasmon_eV": 0.0, "reflectance_percent": {"450 nm": 18, "550 nm": 12, "633 nm": 14, "650 nm": 15}, "permittivity_at_633_nm": {"ε1": 4.0, "ε2": 1.8}, "interband_ε2": {"0.5 eV": 11, "0.75 eV": 4.1, "1 eV": 2.5, "1.25 eV": 1.7, "1.5 eV": 1.8, "2 eV": 1.8, "3 eV": 2.2, "5 eV": 3.6}, "colour_CIELAB": {"L*": 43, "a*": 8, "b*": -11, "C*": 13}, "sunlight_absorbed_by_an_opaque_piece_percent": 79, "daylight_through_a_10_nm_film_percent": 84, "width_of_hyperbolic_range_eV": 0.0, "absorption_of_a_small_sphere_in_water_um2_per_um3": {"400 to 700 nm": 4.5, "700 to 1350 nm": 10}, "mean_interband_ε2_from_800_to_2500_nm": 3.4}, "structure": {"cell": {"a": 8.926, "b": 4.038, "c": 9.383, "beta": 107.28}, "sites": [["K", "2e", 0.2027, 0.25, 0.239], ["Y", "2e", 0.6751, 0.25, 0.1436], ["Cu", "2e", 0.083, 0.25, 0.6004], ["Se", "2e", 0.1044, 0.25, 0.8625], ["Se", "2e", 0.5394, 0.25, 0.8292], ["Se", "2e", 0.8054, 0.25, 0.4692]], "relaxed_in": "r²SCAN+rVV10", "starting_structure": "a calculated one from the Alexandria database"}, "ground_state": {"method": "r²SCAN+rVV10", "program": "dft", "energy_above_hull_meV_per_atom": 69, "magnetic_order": "none"}, "notes_on_the_results": {"notes": ["The free electrons' plasma energy is 1.76 eV (2.5 along b, 1.5 at 37° from c and 0.8 at 20° from a). The plasmon is given for light polarised in the direction in which the crystal conducts best. With the transitions between bands, the lowest plasmon lies at 1.29 eV, where that polarisation's ε₁ rises through zero and ε₂, with the free electrons' part, is 1.6.", "Up to 8 eV, the mean ε₂ of the transitions between bands has a local peak of 6.8 at 6.6 eV. For light polarised in the direction in which the crystal conducts best, the ε₂ of the transitions between bands is already over 1 at 0.3 eV, the lowest energy that is looked at, so no onset is given. But it falls under 1 higher up. Counting only energies below 5 eV, it stays there longest from 2.46 eV, and that stretch ends at 2.83 eV. It is over 1 at the plasmon, so no clear window, in which it would stay under 1, opens there.", "At 633 nm, depending on the polarisation, the reflectance runs from 12 to 18%, a contrast of 7 points by the unrounded values.", "Between 0.5 and 5 eV, a small sphere of it in water absorbs with its most prominent peak at 0.92 eV, where its cross-section for each volume is 22 μm² per μm³ and ε is −2.4 + 2.8i for the polarisation that absorbs most. The sphere's plasmon needs ε₁ near −3.5 and a small ε₂.", "From 0.3 eV, the lowest energy that is looked at, to 1.29 eV, ε₁ is negative for one polarisation and positive for another, and that is the widest of several such stretches. But to count as hyperbolic it has to be larger in size than ε₂ in both, and no such range is 0.05 eV wide. Within that stretch it comes nearest at 0.96 eV, where ε is −3.1 + 3.1i along b and 2.7 + 2.7i at 8° from a."]}, "run_times": {"this_property": ["r²SCAN+rVV10 single point with independent-particle optics (12 atoms, 192 k-points, 187 bands, k·p interpolation between the k-points): 1.7 min on 16 vCPUs (Intel Xeon)."]}}